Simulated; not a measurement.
{"formula": "Er(SeO3)F", "space_group": "P2_1/c", "property": "lattice thermal conductivity", "of": {"temperature_K": 600}, "method": {"name": "the phonons' Boltzmann equation with three-phonon, four-phonon and isotope scattering, and wave-like tunnelling between branches, on forces from r²SCAN", "program": "Our DFT code, phono3py 4.13 and FourPhonon 1.3, with our own scripts for the force constants", "known_error": "In our test of r²SCAN near 300 K on 7 crystals with such strongly damped phonons, it was typically a factor of 1.4 from the measured value, and mostly too low."}, "notes": ["The crystal is taken as perfectly ordered, and any mixing of its elements on one kind of site, as in a solid solution, would usually lower the conductivity, and greatly if their masses differ widely.", "The conductivity is a mean over directions, for the perfect lattice as it is at 0 K, whether or not that survives to this temperature.", "The force constants were fitted to the forces in 70 randomly displaced supercells, with Born charges found by perturbation theory in our DFT code with r²SCAN.", "The strongest bonds set the cubic forces' share, which says little of a loosely held atom.", "The carriers' medians are weighted by the heat that each mode carries, and that of the free path needn't be the product of the other two. These medians follow whichever modes still carry the heat, so more scattering can raise them.", "Branches are counted from the lowest at each wavevector.", "The phonons' mesh has 245 wavevectors, and a listed mode's share of the heat is that of all its equivalent wavevectors together. The modes nearest Γ also stand for the longer waves that the mesh misses, so their shares, and those of the lowest frequencies, depend on the mesh.", "Tunnelling between branches is in the conductivity, and is left out of the shares of the heat and of the medians.", "The 4f levels of Er, which scatter phonons and hold heat in a real crystal, are left out.", "Wavevectors q are in the reciprocal axes of the conventional cell.", "Our tests of these vibrations against measurement had no crystal with a partly filled 4f shell in the core.", "The remaining notes are on the crystal's structure and ground state.", "Er is calculated as trivalent, with its 4f electrons held in the core, so their moment and levels are left out. Its PAW file is pslibrary's, regenerated with an added f projector that was set by agreement with VASP.", "The gap in r²SCAN is usually too narrow, but the 4f levels that are left out, above all Pr's and Tb's, can really lie inside a wide gap, and make the real one narrower still."], "caution": "Some of these results are doubtful; see the notes after them.", "values": {"conductivity_W_per_m_K": 1.6, "conductivity_by_axis_W_per_m_K": {"a": 2.0, "b": 1.5, "c": 1.5}, "principal_conductivities_W_per_m_K": [1.4, 1.5, 2.0], "isotopically_pure_conductivity_W_per_m_K": 1.6, "conductivity_in_100_nm_grains_W_per_m_K": 1.4, "conductivity_by_axis_within_one_100_nm_grain_W_per_m_K": {"a": 1.7, "b": 1.4, "c": 1.3}, "frequency_below_which_heat_is_carried_in_100_nm_grains_cm-1": {"50%": 55, "90%": 324}, "percent_of_heat_by_the_lowest_three_branches_in_100_nm_grains": 65, "lattice_thermal_diffusivity_mm2_per_s": 0.56, "isochoric_heat_capacity_MJ_per_m3_K": 2.94, "heat_carriers": {"median_free_path_nm": 10, "median_speed_km_per_s": 2.3, "median_lifetime_ps": 3.6, "percent_of_heat_capacity_that_carries_half_the_heat": 0.63}, "frequency_below_which_heat_is_carried_cm-1": {"50%": 51, "90%": 227}, "percent_of_heat_by_frequency_cm-1": {"0 to 50": 48, "50 to 100": 32, "100 to 150": 7, "150 to 200": 2, "200 to 250": 1, "250 to 300": 1, "300 to 350": 1, "350 to 400": 1, "400 to 450": 1, "450 to 500": 2, "over 500": 5}, "percent_of_heat_by_branch": {"1": 27, "2": 22, "3": 22, "4": 3, "5": 3, "6": 1, "7 to 72": 22}, "modes_that_carry_the_most_heat": [{"branch": 3, "at": "q = (1/7, 0, 0)", "equivalent_wavevectors": 2, "frequency_cm-1": 41, "speed_km_per_s": 5.2, "lifetime_ps": 9.8, "percent_of_heat": 3.9}, {"branch": 3, "at": "q = (1/7, 1/7, 0)", "equivalent_wavevectors": 4, "frequency_cm-1": 47, "speed_km_per_s": 4.6, "lifetime_ps": 6.6, "percent_of_heat": 3.5}, {"branch": 1, "at": "q = (0, 1/7, 0)", "equivalent_wavevectors": 2, "frequency_cm-1": 18, "speed_km_per_s": 2.5, "lifetime_ps": 35, "percent_of_heat": 3.0}, {"branch": 1, "at": "q = (1/7, 0, 0)", "equivalent_wavevectors": 2, "frequency_cm-1": 16, "speed_km_per_s": 2.2, "lifetime_ps": 38, "percent_of_heat": 2.7}, {"branch": 2, "at": "q = (1/7, 0, 0)", "equivalent_wavevectors": 2, "frequency_cm-1": 20, "speed_km_per_s": 2.6, "lifetime_ps": 26, "percent_of_heat": 2.5}, {"branch": 1, "at": "q = (0, 0, 1/5)", "equivalent_wavevectors": 2, "frequency_cm-1": 21, "speed_km_per_s": 2.1, "lifetime_ps": 28, "percent_of_heat": 2.4}, {"branch": 1, "at": "q = (0, 1/7, 1/5)", "equivalent_wavevectors": 4, "frequency_cm-1": 27, "speed_km_per_s": 2.2, "lifetime_ps": 15, "percent_of_heat": 2.2}, {"branch": 3, "at": "q = (1/7, 0, −1/5)", "equivalent_wavevectors": 2, "frequency_cm-1": 53, "speed_km_per_s": 4.5, "lifetime_ps": 6.0, "percent_of_heat": 2.1}], "heat_capacity_weighted_anharmonic_linewidth_percent_of_frequency": 4.9, "cubic_forces_at_classical_thermal_displacements_percent_of_harmonic": 21, "four_phonon_percent_of_heat_carrying_phonons_scattering": 12, "tunnelling_percent_of_conductivity": 26}, "structure": {"cell": {"a": 6.526, "b": 6.854, "c": 7.105, "beta": 98.58}, "sites": [["Er", "4e", 0.1377, 0.1413, 0.3245], ["Se", "4e", 0.3532, 0.6188, 0.2899], ["O", "4e", 0.1749, 0.0315, 0.6486], ["O", "4e", 0.1778, 0.6932, 0.7799], ["O", "4e", 0.4836, 0.1851, 0.361], ["F", "4e", 0.1636, 0.1179, 0.0252]], "relaxed_in": "r²SCAN", "starting_structure": "a calculated one from the Materials Project"}, "ground_state": {"method": "r²SCAN", "program": "our DFT code", "energy_above_hull_meV_per_atom": 0, "magnetic_order_without_4f_moments": "none"}, "notes_on_the_results": {"notes": ["The direction of the lowest principal value lies 16° from the normal to a and b.", "The conductivity would be 11% higher without four-phonon scattering, and unchanged in the relaxation-time approximation.", "Our own correction for the longest sound waves, which phono3py's mesh samples poorly, gives 12% of the conductivity.", "The grains' walls are taken to scatter every phonon. The conductivity in grains includes 0.43 W/(m K) of tunnelling, which was calculated again with the walls' scattering added to the modes' widths. The values by axis within one grain include tunnelling.", "Tunnelling isn't calculated again for the mean values without four-phonon scattering and with one isotope of each element, but is held at 0.43 W/(m K).", "By the fitted force constants, the lowest optical mode at Γ is 62 cm⁻¹, moving the atoms mostly along a, with 57% of its kinetic energy on Er, 30% on Se and 12% on O; and the lowest mode of the waves that double the cell, at q = (1/2, 0, 0), is 43 cm⁻¹, moving the atoms mostly along b, with 65% of its kinetic energy on Er, 15% on Se and 12% on O. A mode can be low because its atoms are heavy, so these shares needn't show which atom is held most loosely.", "At 600 K its phonons are strongly damped. Heat then also shifts their frequencies, which is left out, and can change the value by a third or more.", "A separate calculation of its harmonic spectrum, by frozen waves, found no imaginary mode at its own wavevectors."]}, "run_times": {"this_property": ["Drawing of randomly displaced supercells: 3 s on 4 vCPUs (AMD EPYC).", "Our DFT code, r²SCAN single point, 74 runs: from 9 s (72 atoms, 4 k-points) to 44 s (120 atoms, 2×2×2 k-mesh) on 16 vCPUs (AMD EPYC), summing to 23 min.", "Our DFT code, r²SCAN DFPT permittivity and Born charges with their ground state (24 atoms, 36 k-points): 2.5 min on 16 vCPUs (AMD EPYC).", "phono3py and FourPhonon, phonon Boltzmann transport with three-phonon scattering and randomly sampled four-phonon processes, after a fit of force constants to given forces (24 atoms, 245 three-phonon q-points): 6.2 min on 16 vCPUs (Intel Xeon).", "Together these used 8.5 vCPU-hours."]}}